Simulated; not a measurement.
{"formula": "Rb3V2Cl2F5", "space_group": "I4/mmm", "property": "orbital make-up of the electronic states", "method": {"name": "r²SCAN+U (U = 1 eV on V), with Löwdin's projections of the states", "program": "our DFT code", "known_error": "In our tests on eleven compounds of Cr to Ni, VASP's U, which acts on other orbitals than our DFT code's, gave the d states 1 to 9 points more of the valence edge, in one made the lowest empty state another band's, and moved the d states' centre up by up to 0.4 eV and the anion's p down by up to 0.6 in the five where those were compared, while another choice of orbitals often changes a share by 10 to 60% of itself."}, "notes": ["Our DFT code projects the states on free atoms' orbitals, made orthogonal by Löwdin's method, and our own script averages over energy, so counts and shares are approximate.", "A shell's centre is the mean energy of the middle 80% of its filled states, over all its element's atoms, and its marks are the means around their 10% and 90% points. Its count includes its share of the bonds, so a formally empty shell has one too.", "What a shell has below the lowest energy that is counted, as in the 2s bands of N, O and F, is left out, so its count can be short.", "Energies are from the valence-band top, and states are counted down to −12 eV, or −17 for Rb 4p. A shell may have gaps between its marks, so its centre is a mean and needn't be a level. Weight in a distant band can pull a mark far out, and the centre too.", "The U lowers the filled states of the shell that it acts on and raises the empty ones, so these figures depend on its size.", "The shares of the highest filled and the lowest empty state are means over any states that are degenerate with them. Those within 0.3 eV can differ, since a flatter band nearby can outweigh that state.", "The rest of the states lies in shells that aren't named, such as most elements' outer s, or in no orbital, as between the atoms. Most metals' empty p shells aren't projected on, so their neighbours' counts and shares take in part of that weight.", "These states are calculated without spin–orbit coupling, which would split Rb 4p.", "The remaining notes are on the crystal's structure and ground state.", "In our tests on five chlorides and bromides, the gap in r²SCAN with a U was up to 1.5 eV too narrow. We have tested no fluoride, whose gap may be several eV too narrow.", "r²SCAN+U can choose the wrong magnetic order, or give one to a crystal that really has none."], "structure": {"cell": {"a": 4.317, "c": 24.092}, "sites": [["Rb", "2a", 0, 0, 0], ["Rb", "4e", 0, 0, 0.1689], ["V", "4e", 0, 0, 0.4141], ["Cl", "4e", 0, 0, 0.3097], ["F", "2b", 0, 0, 0.5], ["F", "8g", 0, 0.5, 0.0837]], "relaxed_in": "r²SCAN+U (U = 1 eV on V)", "starting_structure": "a calculated one from the Alexandria database"}, "values": {"filled_shells": {"Rb 4p": {"electrons_per_atom": 6.0, "centre_eV": -10.59, "lower_mark_eV": -10.8, "upper_mark_eV": -10.2}, "V 3d": {"electrons_per_atom": 3.4, "centre_eV": -0.64, "lower_mark_eV": -5.5, "upper_mark_eV": 0.0}, "Cl 3p": {"electrons_per_atom": 5.7, "centre_eV": -3.43, "lower_mark_eV": -4.2, "upper_mark_eV": -3.0}, "F 2p": {"electrons_per_atom": 5.7, "centre_eV": -5.35, "lower_mark_eV": -6.4, "upper_mark_eV": -4.6}}, "shares_within_0.3_eV_of_the_valence_band_top_percent": {"V 3d": 91, "F 2p": 7, "Cl 3p": 2, "the rest": 1}, "shares_within_0.3_eV_of_the_conduction_band_bottom_percent": {"V 3d": 87, "F 2p": 3, "Cl 3p": 2, "the rest": 8}, "shares_of_the_highest_filled_state_percent": {"V 3d": 89, "F 2p": 7, "Cl 3p": 4}, "shares_of_the_lowest_empty_state_percent": {"V 3d": 70, "F 2p": 1, "Cl 3p": 1, "the rest": 28}}, "ground_state": {"method": "r²SCAN+U", "program": "our DFT code", "energy_above_hull_meV_per_atom": 28, "magnetic_order": "antiferromagnetic"}, "notes_on_the_results": {"notes": ["The highest energy at which Rb 4p holds most of the states is −10.34 eV, and the next band begins 3.25 eV above that."]}, "run_times": {"this_property": ["Our DFT code, r²SCAN+U single point with density of states (24 atoms, 100 k-points, 900-point k-mesh for the density of states, spin-polarised): 4.2 min on 16 vCPUs (Intel Xeon)."]}}